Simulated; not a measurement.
{"formula": "BeS", "space_group": "F-43m", "property": "point defect", "of": {"defect": "O on S's site"}, "method": {"name": "HSE06 supercell at one k-point, with the atoms held where r²SCAN left them after a search in PBEsol, and corrected for its size", "program": "VASP 6.6.1, with our DFT code for the band gap and the permittivities, and pydefect 0.10.1 for the correction", "known_error": "This sort of defect wasn't checked systematically, but donors' levels deeper than 0.1 eV were 0.3 eV from measured ones on average, and anion vacancies' 0.5 eV."}, "notes": ["An electron that might trap itself beside it wasn't sought. Only the nearest neighbours are listed, so longer bonds may be left out.", "The remaining notes are on the crystal's structure and ground state.", "The gap in r²SCAN is typically 20 to 30% too narrow, by our tests."], "caution": "Some of these results are doubtful; see the notes after them.", "structure": {"cell": {"a": 4.869}, "sites": [["Be", "4a", 0, 0, 0], ["S", "4c", 0.25, 0.25, 0.25]], "relaxed_in": "r²SCAN", "starting_structure": "a measured one from the Crystallography Open Database"}, "values": {"host_band_gap_eV": 4.09, "stable_charges": [0], "transition_levels": []}, "ground_state": {"method": "r²SCAN", "program": "our DFT code", "energy_above_hull_meV_per_atom": 0, "magnetic_order": "none"}, "notes_on_the_results": {"notes": ["Charges from +2 to −2 were calculated, in a supercell of 54 atoms whose images lie 10.3 Å apart. There, at one mean-value k-point, away from Γ, VASP relaxed 16 defect structures with PBEsol, and then, with r²SCAN, the best at each charge that the defect held. A relaxation stops, often at its first step in the second functional, once it is predicted to gain under 4 meV more in the first or 8 meV in the second, and that gain is counted. One that runs out of steps may have up to 50 meV left. The size correction (after Kumagai and Oba) uses a static permittivity of 7.1.", "VASP then ran HSE06 on two of the defect's structures and on the perfect cell, with the atoms held. Those are the states that were stable in r²SCAN or might become so, and the hybrid hasn't tested any other charge. The valence-band top is the perfect cell's highest level, moved by r²SCAN's step from its k-point to the true top, and the gap of 4.1 eV is HSE06's by our DFT code.", "The defect is neutral at every Fermi level, with no level found in the gap. No positive state was found to be stable in the gap. No negative state was found to be stable in the gap (though the crossing (0/−1) lies only 0.40 eV inside the conduction band).", "Counting from the valence-band top, the study from r²SCAN's energies, in the same gap, has no level in the gap.", "At a charge of 0, it has 4 Be at 1.77 to 1.81 Å, where S had 4 Be at 2.11 Å.", "HSE06 often makes so wide a gap too narrow, by a few tenths of an eV or, in the widest, by over 2 eV, so levels may lie further from one edge or both than is given, and one just inside the true gap may be missed."]}, "run_times": {"this_property": ["Our DFT code, r²SCAN single point (2 atoms, 7×7×7 k-mesh): 1 s on 4 vCPUs (Intel Xeon).", "Our DFT code, HSE06 single point with band energies (2 atoms, 6×6×6 k-mesh, bands at 2 k-points): 3 s on 16 vCPUs (AMD EPYC).", "Our DFT code, r²SCAN single point with band energies (2 atoms, 9×9×9 k-mesh, bands at 4 k-points): 2 s on 4 vCPUs (AMD EPYC).", "Our DFT code, r²SCAN DFPT Γ-point phonons, permittivity and Born charges with their ground state (2 atoms, 7×7×7 k-mesh, 8×8×8 k-mesh for the field's response in a reduced basis): 19 s on 4 vCPUs (AMD EPYC).", "pydefect, finite-size charge corrections, 18 runs: 2 to 3 s each on 4 vCPUs (AMD EPYC), summing to 47 s.", "Its runs, timed or not, include those on the perfect crystal, and the semilocal search for the defect's structures."]}}